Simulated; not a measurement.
{"formula": "In2TiF6", "space_group": "P-3m1", "property": "effective masses", "method": {"name": "r²SCAN+U without spin–orbit coupling or phonons, as the bare bands' conductivity masses, averaged over each edge's carriers at 300 K", "program": "The DFT code and BoltzTraP2 26.3.1", "known_error": "We have no test on bands as narrow as its electrons' and holes', whose masses depend strongly on the functional and the U, and whose real carriers often hop as small polarons."}, "notes": ["A carrier's mass is the harmonic mean over directions.", "The distance to the next band is the least at one k-point, among the states within 0.1 eV of the edge.", "The remaining notes are on the crystal's structure and ground state.", "In our tests on five chlorides and bromides, the gap in r²SCAN with a U was up to 1.5 eV too narrow. We have tested no fluoride, whose gap may be several eV too narrow."], "caution": "Some of these results are doubtful; see the notes after them.", "structure": {"cell": {"a": 5.934, "c": 4.759}, "sites": [["In", "2d", "1/3", "2/3", 0.3719], ["Ti", "1a", 0, 0, 0], ["F", "6i", 0.151, 0.849, 0.7764]], "relaxed_in": "r²SCAN+U (U = 1.4 eV on Ti)", "starting_structure": "a calculated one, made by putting other elements into a structure from the Materials Project or the Crystallography Open Database and relaxing it with the learned potential PET-OMat"}, "values": {"electron_mass_mₑ": 16, "electron_masses_by_direction_mₑ": {"in the ab plane": 13, "along c": 25}, "electron_density_of_states_mass_mₑ": 29, "effective_density_of_conduction_states_at_300_K_per_cm3": 3.9e+21, "conduction_bottom_at": "Γ", "distance_to_the_next_conduction_band_eV": 0.0, "hole_mass_mₑ": 3.7, "hole_masses_by_direction_mₑ": {"in the ab plane": 3.4, "along c": 4.2}, "hole_density_of_states_mass_mₑ": 9.3, "effective_density_of_valence_states_at_300_K_per_cm3": 7.2e+20, "valence_top_at": "L", "distance_to_the_next_valence_band_eV": 0.51}, "ground_state": {"method": "r²SCAN+U", "program": "dft", "energy_above_hull_meV_per_atom": 41, "magnetic_order": "none"}, "notes_on_the_results": {"notes": ["Three bands meet at the conduction bottom, to within 5 meV.", "HSE06 puts the valence top at Γ, so the holes' masses may differ from these.", "The remaining notes are on the crystal's structure and ground state.", "Another structure of this formula, one from Alexandria in space group C2/m, lies 24 meV per atom below the crystal."]}, "run_times": {"this_property": ["r²SCAN+U single point with band energies, 3 runs (9 atoms, 384 k-points): from 11 s (bands at 39 k-points) to 13 s (bands at 1 k-point) on 4 vCPUs (AMD EPYC), summing to 36 s.", "r²SCAN+U single point with band energies, 3 runs (9 atoms, 384 k-points): from 10 s (bands at 320 k-points) to 12 s (bands at 275 k-points) on 16 vCPUs (AMD EPYC), summing to 32 s.", "BoltzTraP2, band interpolation and Boltzmann transport (9 atoms, 5 bands, 335 irreducible k-points): 8 s on 4 vCPUs (AMD EPYC).", "Together these used 11 vCPU-minutes."]}}